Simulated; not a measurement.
{"formula": "BaSnRuO6", "space_group": "P-31c", "property": "Bader charges", "method": {"name": "r²SCAN, with Bader's analysis of the density", "program": "our DFT code", "known_error": "In our tests on over 100 crystals, our DFT code's and VASP's mean charges of an element differed by 0.01 e in the median, and by about 0.3 e at most, in perchlorates, where our DFT code's match a calculation with all the electrons."}, "notes": ["Sites are numbered by element in the order of the structure's list, and are given only where an element's atoms differ by 0.05 e or more.", "A range is over the atoms of one site, which the magnetic order or its distortion makes unlike.", "A Bader charge is not an oxidation state: in a salt it's usually smaller, and in an alloy it also counts how the atoms share the space.", "Our own script averages the atoms' charges, and gives any maximum of the density on a bond between two like atoms of a non-metal or metalloid to those atoms.", "The values leave out spin–orbit coupling.", "The remaining notes are on the crystal's structure and ground state.", "The magnetic orders were compared without spin–orbit coupling, which is strong on Ru, and can change which is lowest.", "r²SCAN can choose the wrong magnetic order, or give one to a crystal that really has none."], "caution": "The crystal's structure or ground state is in some doubt; see the notes after the results.", "values": {"mean_charges_e": {"Ba": 1.71, "Sn": 2.54, "Ru": 2.26, "O": -1.08}, "charges_of_unlike_sites_e": {"O": {"from": -1.12, "to": -1.03}}, "mean_basin_volumes_Å3": {"Ba": 25.9, "Sn": 10.3, "Ru": 9.5, "O": 15.7}}, "structure": {"cell": {"a": 5.354, "c": 11.311}, "sites": [["Ba", "2b", 0, 0, 0], ["Sn", "2c", "1/3", "2/3", 0.25], ["Ru", "2d", "2/3", "1/3", 0.25], ["O", "12i", 0.0203, 0.4035, 0.6513]], "relaxed_in": "r²SCAN", "starting_structure": "a calculated one from the Alexandria database"}, "ground_state": {"method": "r²SCAN", "program": "our DFT code", "energy_above_hull_meV_per_atom": 86, "magnetic_order": "antiferromagnetic"}, "notes_on_the_results": {"notes": ["The remaining notes are on the crystal's structure and ground state.", "In its magnetic order, a distortion strains the crystal by up to 2.4% and shifts atoms by up to 0.06 Å, which is averaged out in the structure that is given.", "Without a U, the gap in r²SCAN of a compound with moments on an open d shell can be several times too narrow."]}, "run_times": {"this_property": ["Our DFT code, r²SCAN single point with Bader charges (36 atoms, 72 k-points, spin-polarised): 52 s on 16 vCPUs (AMD EPYC)."]}}